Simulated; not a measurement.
{"formula": "Ba3NiGe2O8", "space_group": "P-3m1", "property": "Bader charges", "method": {"name": "r²SCAN+U (U = 2.4 eV on Ni), with Bader's analysis of the density", "program": "our DFT code", "known_error": "In our tests on over 100 crystals, our DFT code's and VASP's mean charges of an element differed by 0.01 e in the median, and by about 0.3 e at most, in perchlorates, where our DFT code's match a calculation with all the electrons."}, "notes": ["Sites are numbered by element in the order of the structure's list, and are given only where an element's atoms differ by 0.05 e or more.", "A Bader charge is not an oxidation state: in a salt it's usually smaller, and in an alloy it also counts how the atoms share the space.", "Our own script averages the atoms' charges, and gives any maximum of the density on a bond between two like atoms of a non-metal or metalloid to those atoms.", "The remaining notes are on the crystal's structure and ground state.", "In our tests on oxides of divalent Mn or Ni, the gap in r²SCAN with a U was mostly too narrow, by up to 1.8 eV.", "r²SCAN+U can choose the wrong magnetic order, or give one to a crystal that really has none."], "structure": {"cell": {"a": 5.706, "c": 7.383}, "sites": [["Ba", "1a", 0, 0, 0], ["Ba", "2d", "1/3", "2/3", 0.3414], ["Ni", "1b", 0, 0, 0.5], ["Ge", "2d", "1/3", "2/3", 0.7726], ["O", "2d", "1/3", "2/3", 0.0049], ["O", "6i", 0.1679, 0.8321, 0.6794]], "relaxed_in": "r²SCAN+U (U = 2.4 eV on Ni)", "starting_structure": "a calculated one from the Alexandria database"}, "values": {"mean_charges_e": {"Ba": 1.6, "Ni": 1.4, "Ge": 2.38, "O": -1.37}, "charges_of_unlike_sites_e": {"Ba1": 1.64, "Ba2": 1.58}, "mean_basin_volumes_Å3": {"Ba": 22.7, "Ni": 9.1, "Ge": 7.7, "O": 14.4}}, "ground_state": {"method": "r²SCAN+U", "program": "our DFT code", "energy_above_hull_meV_per_atom": 31, "magnetic_order": "antiferromagnetic"}, "run_times": {"this_property": ["Our DFT code, r²SCAN+U single point with Bader charges (28 atoms, 120 k-points, spin-polarised): 56 s on 16 vCPUs (AMD EPYC)."]}}